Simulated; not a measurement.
{"title": "A matched pair for the selective deposition of HfO₂: Hf(NMe₂)₄, with no inhibitor, on TiSi₂(001) and on HfO₂", "precursor": "Hf(NMe₂)₄ [tetrakis(dimethylamido)hafnium]", "series": ["Selective deposition: Hf(NMe₂)₄ [tetrakis(dimethylamido)hafnium], with no inhibitor, on two surfaces. The first is each member in turn, and the second is amorphous HfO₂ with 6.7 OH per nm²"], "method": "Plane-wave PAW DFT, on periodic slabs. Learned potentials quenched any glass and proposed the poses and paths, and r²SCAN+rVV10 refined the lowest, so it gives the structures, bond lengths and charges. The other functionals' energies are single points on those structures, with hybrids only where the slab has a gap. A lower pose or path may exist, and only a few sorts of first reaction were searched.", "known_errors": "Such calculations failed our test of whether they predict a measured selectivity. A kinetic rule, which we fixed beforehand, turned their energies into a call of growth on one surface, on the other, or with no selectivity. It was right for 22 of 50 published cases (44%), where always saying “no selectivity” is right for 25. Of the 25 selective cases it got 6 and had 3 backwards, and it called 9 of the other 25 selective. Where all the functionals agreed it was right for 19 of 38. On 24 further cases it got 11, as does that same guess. This tests the slabs, the energies and that rule together, and says nothing of any one energy's accuracy. The simpler comparisons of rates that are given here weren't tested themselves, and neither they nor the methods' agreement should be read as a forecast of whether or where a film grows. Each surface is one small, ideal patch, which is taken to stay as it is. A rate is that of the most reactive site that was found, however scarce, so a face with few such sites can seem as reactive as one with many. Steps, grain boundaries, dirt, later reactions, the precursor's decomposition in the gas and the growth of nuclei are left out, so a ratio of first steps' rates isn't a film's selectivity. This method's transition states missed our check against measurements: r²SCAN+rVV10 put 18 of 19, mostly of small molecules on silicon and metals, lower against the gas than experiments do, and was off by 0.38 eV on average (76% of their mean size, or 3.7 decades in a rate at 250 °C), and rev-vdW-DF2 by 0.30 eV (59%). A second check judged r²SCAN+rVV10's mean errors by pass marks that we fixed beforehand. Its measurements are mostly of small molecules, and its desorptions mostly of weakly bound ones, near 200 K. The 55 free-energy barriers to desorption from metals were 22% off, mostly too high, which passes, but is no better than guessing one value for all (rev-vdW-DF2 was 30% off, mostly too low, and misses). Without Au and Ag r²SCAN+rVV10's error is 32%, which would miss. The 31 on bare oxides and graphite were 18% off, which passes (rev-vdW-DF2 was 29% off, and misses). The 20 prefactors of desorption were 1.5 decades off, mostly too high, which only just passes, but is no better than guessing one value for all. The 16 free-energy barriers to a first reaction on metals were 26% off, mostly too low, which misses (rev-vdW-DF2 was 26% off, mostly too low, and misses). The 14 free-energy barriers to a layer's decomposition on metals were 51% off, mostly too high, which misses, and is no better than guessing one value for all (rev-vdW-DF2 was 50% off, and misses). The worst was four times too high, in a perfect layer that left its fragments no free site, and 3 more layers gave no value. The 10 chances that a precursor reacts at a collision were 4.2 decades off, too high in 8, which misses, and is no better than guessing one value for all (rev-vdW-DF2 was 4.0 decades off, too high in 8, and misses). About half of those references are our estimates from the dose that saturates a face, whereas the calculation is for its best site. The 12 chances that H₂ or CH₄ reacts at a collision with a metal were 1.6 decades off, too high in 12, which passes (rev-vdW-DF2 was 1.0 decades off, too high in 10, and passes). The 43 full layers' densities were 27% off, which misses. On metals the outcome was right for 42 of 43 molecules that react on heating, and 18 of 27 that leave whole, which misses. Another 5 of its slowest cases hadn't ended. No rate was checked for a precursor of Mo, Ru or Hf, on a native oxide, or for any precursor on a layer. The TiSi₂(001) slab isn't in its lowest form. The values here count from the slab as it was prepared, unless they say otherwise. We didn't test whether a state has taken a lower form.", "definitions": "Energies are electronic ones, in eV, with no zero-point term. A binding energy, a top and a reaction energy count from the surface and the molecule apart, and are negative where they lie lower. A reaction's top is its highest saddle, or what stands in for one, and its products may lie higher still. Its barrier is that top above the whole molecule's bound state, as it's given. No barrier was searched between that state and the gas or a path's start, so the desorption barrier is taken as the binding's size. A reaction's values are those of the site where its path was followed, and its product may lie lower at another. A table of the fastest reaction's rates takes each method's own fastest at each temperature. A star marks what is bound to the surface, and ·H a molecule or ligand that has taken up a hydrogen.", "rates": {"about": "Rates are by transition-state theory, from each named method's energies on r²SCAN+rVV10's structures, with a value for each temperature. The spread is the range of the methods' logarithms. rev-vdW-DF2 and optB88-vdW are close kin, so their agreement shows little. Gases are ideal, with their translation, rigid rotation, symmetry number and spin. Calculated vibrations are r²SCAN+rVV10's harmonic ones, of the whole molecule and of the surface's light atoms that it engages. A small imaginary one counts as real, and any under 50 cm⁻¹ is raised to that. Estimated vibrations come from a rule of ours, which turns a gas's rigid motions into soft vibrations and is fitted to calculated ones, so their prefactors are only typical ones. On 919 calculated states, most of them outside that fit, it misses the free energy's thermal part by 12% on average (about 13-fold in a rate at 280 °C), and by far more with bulky ligands, so it's shifted to match a like calculated state where there is one. Every site is taken to cover 0.2 nm², to match the calculated one, to ignore its neighbours and to trap each molecule that strikes it while it's empty. Desorption follows from that by detailed balance. “At once” marks a constant over kT/h, about 10¹³ s⁻¹, where this theory fails and no spread is given. A reaction's rate is how fast an unreacted site is converted for good, if that were its only reaction. A product can fall back until its by-product leaves, or until a further step uses it up, which is assumed to take a second. Only the time that a site spends unreacted is counted, so a rate can exceed that step's. An H atom that splits off an arriving molecule on a metal is assumed not to return. The rate includes the wait for a molecule, so it can't exceed the collisions, and methods that all reach that limit may still differ on the barrier. Tunnelling, other conformers and a weakly bound molecule's free gliding are left out, so the spread isn't the whole error. These are single steps on an ideal face, and not rates of growth.", "celsius": [150, 250, 350], "pressures_Pa": {"precursor": 10}}, "surfaces": {"TiSi₂(001)": {"is": "bare C54-TiSi₂(001)", "note": "This four-layer slab takes a slight (2×1) distortion, which is calculated and not a measured one.", "work_function_eV": {"r²SCAN+rVV10": 3.84}}, "HfO₂": {"is": "amorphous HfO₂ with 6.7 OH per nm²", "note": "This is one patch of 1.2 nm² of one glass, whose sites differ from each other and from other patches'.", "slab's_band_edges_from_the_vacuum_eV": {"r²SCAN+rVV10": {"highest_filled": -5.69, "lowest_empty": -1.4}, "HSE06-D3(BJ)": {"highest_filled": -6.39, "lowest_empty": -1.07}}}}, "precursor_on_the_clean_surfaces": {"TiSi₂(001)": {"cell": "1.57 nm², 96 atoms before the gas, 3×3 k-points and 510 eV", "whole_molecule": {"held_by": "2 bonds between its N and the face's Ti and 2 bonds between its Hf and the face's Si", "shortest_distances_Å": {"its N to the face's Ti": 2.12, "its Hf to the face's Si": 2.86}, "its_most_stretched_bond": "Hf–N, by 15%", "bader_charge_of_the_bound_molecule_e": -0.24, "binding_energy_eV": {"r²SCAN+rVV10": -3.48, "rev-vdW-DF2": -3.19, "optB88-vdW": -3.33, "spread": "0.29 eV (8%)"}, "vibrations": "calculated", "desorption": {"log10_rate_constant_per_second": {"r²SCAN+rVV10": [-16.4, -8.7, -3.6], "rev-vdW-DF2": [-13.1, -6.0, -1.3], "optB88-vdW": [-14.8, -7.4, -2.4], "spread": [3.3, 2.7, 2.3]}}}, "fastest_reaction_by_r²SCAN+rVV10_at_250_C": {"equation": "Hf(NMe₂)₄ → C₈H₂₃HfN₄* + H*, by C–H scission", "doubts": ["Some of these results are doubtful; see the notes after them."], "sort": "scission of one of its C–H bonds", "lengths_at_its_top_Å": {"C–H, parting": 1.62}, "bader_charge_of_the_gas's_atoms_at_its_end_e": -1.29, "barrier_eV": {"r²SCAN+rVV10": 1.02, "rev-vdW-DF2": 0.94, "optB88-vdW": 1.03, "spread": "0.09 eV (9%)"}, "reaction_energy_eV": {"r²SCAN+rVV10": -2.76, "rev-vdW-DF2": -2.57, "optB88-vdW": -2.61, "spread": "0.19 eV (7%)"}, "vibrations": "calculated", "notes_on_the_results": {"doubts": ["By r²SCAN+rVV10 at 250 °C its H could return within a second, so its rate holds only if that H is carried off.", "Its reaction energy is that of a lower form of the product, to which no way was calculated."]}}, "log10_rate_of_the_fastest_reaction_per_site_per_second": {"r²SCAN+rVV10": [2.5, 3.9, 4.0], "rev-vdW-DF2": [3.3, 4.1, 4.0], "optB88-vdW": [2.3, 3.9, 4.0], "spread": [1.0, 0.2, 0.0]}, "other_reactions": [{"equation": "Hf(NMe₂)₄ → Hf(NMe₂)₃* + NMe₂*", "doubts": ["Some of these results are doubtful; see the notes after them."], "r²SCAN+rVV10": {"reaction_energy_eV": -3.54}, "notes_on_the_results": {"doubts": ["At 250 °C its product mostly falls back.", "Its reaction energy is that of a lower form of the product, to which no way was calculated."]}}]}, "HfO₂": {"cell": "1.19 nm², 105 atoms before the gas, 1×1 k-points and 540 eV", "doubts": ["Some of these results are doubtful; see the notes after them."], "whole_molecule": {"held_by": "1 bond between its Hf and the face's O, 1 bond between its N and the face's Hf and 1 hydrogen bond between its N and the face's H", "shortest_distances_Å": {"its Hf to the face's O": 2.13, "its N to the face's Hf": 2.33, "its N to the face's H": 1.88}, "its_most_stretched_bond": "Hf–N, by 11%", "bader_charge_of_the_bound_molecule_e": 0.07, "binding_energy_eV": {"r²SCAN+rVV10": -2.19, "rev-vdW-DF2": -1.83, "optB88-vdW": -2.14, "HSE06-D3(BJ)": -2.18, "ωB97M-V": -2.24, "spread": "0.41 eV (19%)"}, "vibrations": "calculated", "desorption": {"log10_rate_constant_per_second": {"r²SCAN+rVV10": [-2.5, 2.2, 5.5], "rev-vdW-DF2": [1.7, 5.7, 8.3], "optB88-vdW": [-1.9, 2.7, 5.9], "HSE06-D3(BJ)": [-2.4, 2.3, 5.5], "ωB97M-V": [-3.2, 1.7, 5.0], "spread": [4.9, 4.0, 3.3]}}}, "fastest_reaction_by_r²SCAN+rVV10_at_250_C": {"equation": "O–H* + Hf(NMe₂)₄ → O–Hf(NMe₂)₃* + HNMe₂", "doubts": ["Some of these results are doubtful; see the notes after them."], "sort": "exchange of its NMe₂ with the face's O–H", "lengths_at_its_top_Å": {"O–H, parting": 1.1, "H–N, forming": 1.5, "Hf–O, forming": 2.56}, "barrier_eV": {"r²SCAN+rVV10": 0.13, "rev-vdW-DF2": 0.16, "optB88-vdW": 0.12, "HSE06-D3(BJ)": 0.13, "ωB97M-V": 0.11, "spread": "0.05 eV (38%)"}, "desorption_barrier_of_the_by_product_eV": {"r²SCAN+rVV10": 1.08, "rev-vdW-DF2": 0.94, "optB88-vdW": 1.08, "HSE06-D3(BJ)": 0.92, "ωB97M-V": 1.17, "spread": "0.25 eV (23%)"}, "vibrations": "calculated and estimated", "notes_on_the_results": {"doubts": ["Another proposed path, which might be lower, came to nothing in DFT."]}}, "log10_rate_of_the_fastest_reaction_per_site_per_second": {"r²SCAN+rVV10": [4.1, 4.1, 4.0], "rev-vdW-DF2": [4.1, 4.1, 3.9], "optB88-vdW": [4.1, 4.1, 4.0], "HSE06-D3(BJ)": [4.1, 4.1, 4.0], "ωB97M-V": [4.1, 4.1, 4.0], "spread": [0.0, 0.0, 0.1]}, "other_reactions": [{"equation": "Hf(NMe₂)₄ → HfC₈H₂₄N₄(H)*, with what it took from the face in brackets", "no_result": "DFT followed it, but its top, its product or its rate was unsound, so its values are left out. As calculated it wasn't clearly faster than those that are given, though it might be."}, {"equation": "Hf(NMe₂)₄ → Hf(NMe₂)₃* + NMe₂*", "no_result": "DFT followed it, but its top, its product or its rate was unsound, so its values are left out. As calculated it wasn't clearly faster than those that are given, though it might be."}], "notes_on_the_results": {"doubts": ["The face has rearranged under the bound molecule, in that 1 of its Hf–O bonds parted. The binding includes that, and no barrier to it was searched for."]}}}, "comparison": {"about": "These are calculated steps on ideal slabs, and no forecast of whether or where a film grows, even where the methods agree. A rule that we built on such steps called 22 of 50 published cases of selective deposition rightly (44%), where always saying “no selectivity” gets 25. What follows comes from the same states as the rates above. The precursor's uptake is how often an empty site gains it for at least a second. Where the bound molecule stays that long, every collision is assumed to count, less any that a calculated saddle before that state turns back. Otherwise it's the collisions times the chance of its likeliest reaction that leaves its central atom there. It has a range where a product can fall back or carry that atom off, or where the whole molecule, if it ignored its neighbours, would fill most sites but leaves within a second, as the further step that uses that state up takes a second or no time. Where r²SCAN+rVV10 has a by-product leave within that second, its calculated exit is the further step, and gives no range.", "log10_of_the_precursor's_uptake_on_TiSi₂(001)_over_that_on_HfO₂": {"r²SCAN+rVV10": [0.0, 0.0, 0.0], "rev-vdW-DF2": [0.0, 0.0, 0.2], "optB88-vdW": [0.0, 0.0, 0.0], "spread": [0.0, 0.0, 0.2]}, "at_250_C": "By r²SCAN+rVV10, on TiSi₂(001) the precursor binds by 3.5 eV and stays, and is assumed to be taken up at every collision, which is an upper limit, as any barrier on its way in is left out. On HfO₂ the precursor is taken up by reacting (O–H* + Hf(NMe₂)₄ → O–Hf(NMe₂)₃* + HNMe₂), at about 10^4 s⁻¹. Its calculated uptake is within tenfold on the two by all 3 methods. It's over 1 s⁻¹ on both by all 3 methods."}, "run_times": {"about": "Measured hours of all the calculations that this pair draws on, most of which other records share. A card is a GPU.", "programs": ["dft", "dft", "PET-MAD-S 1.6.0", "simple-dftd3 1.7"], "r²SCAN+rVV10": {"core_hours": 881.92}, "rev-vdW-DF2": {"core_hours": 25.34}, "optB88-vdW": {"core_hours": 20.74}, "HSE06-D3(BJ)": {"core_hours": 3.02, "card_hours": 0.06}, "ωB97M-V": {"core_hours": 8.68, "card_hours": 0.14}, "searches, and other runs": {"core_hours": 119.65, "card_hours": 0.11}}}